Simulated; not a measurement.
{"formula": "CuSe", "space_group": "Cmcm", "property": "plasma frequency and Fermi velocity", "method": {"name": "r²SCAN+rVV10", "program": "The DFT code and BoltzTraP2 26.3.1", "known_error": "In our tests on 28 metals, its plasma frequencies missed the measured ones by 13% in the median and were mostly too high, most of all in the magnets Fe and FeSn, at 1.7 and 2.6 times the measured."}, "notes": ["BoltzTraP2 interpolated the bands from 2830 irreducible k-points. The sums over the Fermi surface are at 300 K, without spin–orbit coupling. The plasma frequency is Drude's, unscreened. All electrons are taken to have one mean free path λ, which isn't calculated. Correlations that make electrons heavier are left out.", "The remaining notes are on the crystal's structure and ground state.", "A crystal with this formula and space group has been made, but this one began from another, predicted structure, and needn't have the same arrangement of atoms."], "caution": "The crystal's structure or ground state is in some doubt; see the notes after the results.", "values": {"plasma_frequency_eV": 3.42, "rms_fermi_velocity_1e5_m_per_s": 4.52, "resistivity_times_mean_free_path_1e-16_ohm_m2": 20.2, "lowest_plasma_frequency_eV": 3.19, "highest_plasma_frequency_eV": 3.71, "resistivity_times_mean_free_path_along_best_axis_1e-16_ohm_m2": 15.4, "resistivity_times_mean_free_path_along_worst_axis_1e-16_ohm_m2": 29.2}, "structure": {"cell": {"a": 3.935, "b": 6.94, "c": 17.211}, "sites": [["Cu", "4c", 0, 0.0323, 0.25], ["Cu", "8f", 0, 0.2791, 0.5515], ["Se", "4c", 0, 0.362, 0.25], ["Se", "8f", 0, 0.3866, 0.0888]], "relaxed_in": "r²SCAN+rVV10", "starting_structure": "a calculated one from the Alexandria database"}, "ground_state": {"method": "r²SCAN+rVV10", "program": "dft", "energy_above_hull_meV_per_atom": 75, "magnetic_order": "none"}, "notes_on_the_results": {"notes": ["The plasma frequency is 3.71 eV along a, 3.33 along b and 3.19 along c, with a root mean square of 3.42. On their own k-mesh, these sums have 0.43 states per eV and atom at the Fermi level.", "The resistivity times λ is 15.4 × 10⁻¹⁶ Ω m² along a, 20.3 along b and 29.2 along c, with a harmonic mean of 20.2.", "The remaining notes are on the crystal's structure and ground state.", "The crystal lies 75 meV per atom above another structure of this formula, one from our own calculations in space group P-3m1.", "Another structure of this formula, one from the Materials Project in space group P6_3/mmc, lies 50 meV per atom below the crystal."]}, "run_times": {"this_property": ["r²SCAN+rVV10 single point with band energies, 13 runs (12 atoms, 200 k-points): from 17 s (bands at 86 k-points) to 1.7 min (bands at 320 k-points) on 16 vCPUs, summing to 8.5 min.", "BoltzTraP2, band interpolation and Boltzmann transport, 5 runs (12 atoms, 13 bands): from 6 s (86 irreducible k-points) to 48 s (2,830 irreducible k-points) on 4 vCPUs, summing to 78 s.", "Together these used 2.4 vCPU-hours."]}}